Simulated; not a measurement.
{"material": "amorphous Zn₅₃Sn₃₈Ga₉ oxide", "family": "amorphous oxide semiconductors", "design": {"base": "Zn", "second": "Sn", "second_percent": 38, "third": "Ga", "third_percent": 9, "fourth": null, "fourth_percent": 0}, "nominal_atomic_percent": {"Ga": 3.71, "O": 58.76, "Sn": 15.67, "Zn": 21.86}, "method": "One cell of this glass, which learned potentials quenched from the melt and DFT then relaxed. One cell's values scatter about the glass's. Springs kept the hot anions from pairing. So fast a quench leaves more disorder than a real glass has, and the composition may really crystallise or unmix. VASP then calculated the cells in r²SCAN+rVV10 at one k-point, without spin. A cell counts as relaxed if no force is over 0.15 eV/Å. A learned potential proposes how the ions follow a strain or a field, and directions in which it slides are pinned. That can leave one cell's modulus a fifth too high. The moduli are Voigt's averages, an upper bound. Neighbours are counted within 1.32 times the cation's usual distance to its three nearest anions, and their means are over the cations. The mean bond length averages each kind of bond's median. The formation energy is from the elements' crystals and molecules, whose runs had their own cutoff and k-meshes, with no correction. The electrons' responses are plain r²SCAN's. ε∞ is from our DFT code, by perturbation theory on a 3×3×3 mesh, with the cells as VASP had relaxed them. The ions' part of κ is VASP's, with Born charges from a finite field at one k-point. The spectrum is VASP's, of independent electrons on a 3×3×3 mesh, with the empty bands raised by HSE06's shift. Tauc's line is fitted where α is 30,000 to 200,000 per cm, and no gap is given where it ends well below the cells' lowest transitions. The index is at 633 nm, from our DFT code's ε∞, with that spectrum's dispersion.", "check_against_measurements": {"summary": "Against measurements on dense films and bulk glasses of oxides and oxynitrides, this method's mean error, and its root-mean-square error in a change, were: density 1% low and 5% (45 cases); Young's modulus 18% low and 21% (29 cases); index 1% high and 3% (34 cases); dielectric constant κ 3% low and 37% (76 cases); Tauc gap 13% low and 23% (31 cases, and 1 with no value). Over amorphous materials of all sorts, they were 1% high and 2% for 50 bond lengths, and 1% high and 13% for 53 coordination numbers. No formation energy or thermal conductivity was compared. Those cases had ε∞ from VASP's finite field at one k-point, so the index and κ with our DFT code's ε∞ haven't been compared with measurements.", "properties": {"density": {"bar": "met", "least_change_taken_as_resolved": "12%"}, "Young's modulus": {"bar": "missed, with an error in a change of 21% (23% among films), against a bar of 11% and 64% for predicting no change", "least_change_taken_as_resolved": "26%"}, "refractive index": {"bar": "missed, with an error in a change of 4.1% among films, against a bar of 3.5% and 19% for predicting no change", "least_change_taken_as_resolved": "7%"}, "dielectric constant κ": {"bar": "missed, with an error in a change of 37% (45% among films), against a bar of 15% and 90% for predicting no change", "least_change_taken_as_resolved": "57%"}, "mean bond length": {"bar": "missed, with an error in a change of 2.7% among films, against a bar of 2% and 22% for predicting no change", "least_change_taken_as_resolved": "4%"}, "mean coordination number": {"bar": "missed, with an error in a change of 13% (15% among films), against a bar of 10% and 69% for predicting no change", "least_change_taken_as_resolved": "17%"}}}, "atoms_in_the_cell": {"Ga": 4, "O": 60, "Sn": 16, "Zn": 22}, "density_g_per_cm3": 6.126, "youngs_modulus_gpa": 105.48, "mean_coordination": 5.024, "mean_bond_length_angstrom": 2.018, "formation_energy_ev_per_atom": -1.707, "static_dielectric_constant": 15.451, "refractive_index": 2.111, "bulk_modulus_gpa": 110.907, "shear_modulus_gpa": 39.315, "electronic_dielectric_constant": 4.23, "hse06_gap_between_levels_at_gamma_ev": 2.323, "failures": [], "structure_from_the_learned_potential": {"cubic_cell_side_angstrom": 10.772, "positions_angstrom": {"Ga": [[4.819, 2.594, 0.09], [5.512, 1.742, 4.646], [7.751, 4.524, 4.153], [7.425, 2.658, 9.228]], "O": [[2.204, 0.546, 3.86], [0.167, 5.394, 4.765], [2.369, 9.498, 0.053], [7.876, 8.191, 5.375], [5.018, 1.201, 2.936], [10.443, 8.791, 1.388], [5.519, 8.792, 3.578], [8.592, 4.005, 8.674], [8.013, 9.121, 2.497], [3.151, 5.955, 8.662], [0.118, 8.314, 5.785], [2.1, 8.393, 7.85], [9.972, 10.652, 4.275], [2.794, 5.563, 5.698], [3.576, 0.299, 8.452], [1.057, 2.257, 9.315], [9.991, 3.689, 1.152], [4.485, 8.639, 9.464], [3.369, 1.472, 0.581], [5.295, 5.109, 6.747], [1.492, 0.157, 6.374], [4.407, 8.083, 6.021], [7.654, 9.006, 10.348], [5.516, 6.13, 10.363], [7.805, 0.828, 1.719], [4.449, 0.947, 6.003], [6.668, 3.316, 0.028], [8.621, 1.358, 9.717], [8.987, 1.09, 6.573], [3.737, 2.98, 4.421], [6.283, 3.42, 4.856], [9.812, 6.696, 7.473], [8.979, 6.248, 10.638], [0.248, 10.181, 9.007], [0.676, 4.61, 7.973], [1.776, 3.428, 2.443], [6.214, 6.031, 4.481], [9.003, 9.331, 7.638], [3.831, 5.908, 3.276], [0.754, 5.916, 2.032], [6.891, 6.978, 1.581], [6.977, 0.411, 4.516], [0.623, 7.348, 9.777], [8.809, 6.403, 3.556], [4.258, 3.38, 9.241], [9.203, 3.188, 3.765], [2.894, 6.996, 0.902], [1.699, 4.475, 10.736], [6.874, 6.821, 8.093], [4.473, 4.054, 1.313], [0.135, 0.834, 1.321], [6.495, 2.488, 7.693], [2.034, 8.5, 3.633], [7.294, 4.211, 2.404], [0.806, 2.725, 5.121], [8.372, 5.029, 5.839], [2.65, 3.047, 7.041], [5.671, 1.04, 10.038], [5.385, 9.751, 1.0], [6.448, 9.945, 7.272]], "Sn": [[7.102, 7.568, 3.541], [4.071, 10.512, 10.39], [2.648, 7.7, 9.772], [6.26, 5.065, 1.019], [0.074, 8.351, 7.979], [9.509, 6.738, 5.481], [1.003, 9.832, 4.702], [2.573, 1.656, 5.499], [2.383, 3.956, 8.925], [7.979, 10.207, 5.987], [4.541, 4.78, 4.855], [1.264, 4.392, 6.1], [10.732, 4.288, 2.981], [2.758, 5.124, 1.699], [8.713, 7.92, 0.895], [6.298, 10.469, 2.659]], "Zn": [[1.671, 0.544, 8.334], [7.018, 4.032, 6.764], [0.582, 10.197, 0.174], [10.247, 3.209, 8.812], [9.462, 0.382, 8.335], [4.524, 9.839, 6.986], [5.123, 5.546, 8.617], [1.353, 7.863, 1.945], [8.364, 2.7, 1.654], [3.037, 7.024, 6.891], [5.722, 8.011, 0.111], [3.831, 7.886, 4.019], [0.782, 2.492, 0.627], [7.272, 8.658, 8.455], [7.351, 0.172, 10.652], [3.065, 1.654, 2.51], [4.75, 1.814, 7.936], [0.078, 5.695, 0.071], [9.835, 1.784, 5.001], [9.557, 10.69, 2.356], [6.084, 7.033, 6.343], [8.501, 5.941, 8.709]]}}, "structure_relaxed_by_dft": {"cubic_cell_side_angstrom": 10.745, "positions_angstrom": {"Ga": [[4.812, 2.584, 0.094], [5.498, 1.737, 4.627], [7.733, 4.513, 4.132], [7.392, 2.637, 9.186]], "O": [[2.172, 0.546, 3.836], [0.174, 5.386, 4.749], [2.362, 9.47, 0.063], [7.855, 8.172, 5.367], [5.006, 1.215, 2.9], [10.42, 8.773, 1.404], [5.498, 8.785, 3.575], [8.555, 3.99, 8.606], [7.989, 9.109, 2.495], [3.134, 5.937, 8.643], [0.118, 8.293, 5.769], [2.086, 8.375, 7.831], [9.914, 10.611, 4.29], [2.787, 5.542, 5.68], [3.568, 0.302, 8.431], [1.06, 2.244, 9.292], [9.986, 3.703, 1.133], [4.473, 8.618, 9.421], [3.336, 1.472, 0.563], [5.287, 5.085, 6.725], [1.48, 0.151, 6.36], [4.397, 8.062, 6.009], [7.662, 8.989, 10.328], [5.487, 6.108, 10.332], [7.785, 0.837, 1.716], [4.424, 0.924, 5.974], [6.661, 3.319, 0.014], [8.63, 1.38, 9.707], [8.961, 1.107, 6.575], [3.726, 2.969, 4.41], [6.276, 3.412, 4.84], [9.797, 6.668, 7.453], [8.926, 6.21, 10.623], [0.246, 10.149, 9.002], [0.664, 4.586, 7.957], [1.786, 3.413, 2.45], [6.203, 6.018, 4.458], [8.979, 9.307, 7.623], [3.828, 5.894, 3.269], [0.768, 5.903, 2.035], [6.862, 6.967, 1.583], [6.954, 0.41, 4.503], [0.603, 7.316, 9.766], [8.802, 6.412, 3.526], [4.259, 3.379, 9.212], [9.188, 3.175, 3.741], [2.912, 6.981, 0.897], [1.712, 4.458, 10.717], [6.852, 6.801, 8.076], [4.471, 4.045, 1.318], [0.137, 0.845, 1.345], [6.474, 2.453, 7.642], [2.03, 8.48, 3.626], [7.292, 4.198, 2.381], [0.796, 2.72, 5.105], [8.365, 5.025, 5.813], [2.653, 3.032, 7.022], [5.671, 1.032, 10.027], [5.354, 9.712, 1.001], [6.43, 9.935, 7.26]], "Sn": [[7.08, 7.563, 3.537], [4.061, 10.483, 10.36], [2.634, 7.675, 9.746], [6.254, 5.055, 1.008], [0.065, 8.329, 7.971], [9.493, 6.729, 5.461], [0.988, 9.806, 4.687], [2.558, 1.647, 5.479], [2.378, 3.945, 8.905], [7.963, 10.187, 5.974], [4.534, 4.768, 4.843], [1.256, 4.383, 6.088], [10.722, 4.269, 2.977], [2.762, 5.113, 1.692], [8.696, 7.889, 0.909], [6.278, 10.448, 2.643]], "Zn": [[1.663, 0.538, 8.317], [7.022, 4.017, 6.75], [0.574, 10.174, 0.194], [10.205, 3.169, 8.775], [9.444, 0.38, 8.324], [4.503, 9.808, 6.985], [5.11, 5.516, 8.587], [1.368, 7.852, 1.931], [8.359, 2.697, 1.627], [3.02, 7.008, 6.869], [5.684, 7.976, 0.123], [3.822, 7.866, 4.013], [0.807, 2.479, 0.619], [7.235, 8.638, 8.448], [7.359, 0.17, 10.626], [3.048, 1.662, 2.497], [4.712, 1.826, 7.883], [0.054, 5.646, 0.089], [9.798, 1.789, 4.999], [9.522, 10.672, 2.363], [6.073, 7.024, 6.329], [8.477, 5.924, 8.687]]}}, "run_times": ["melt and quench on the learned potential PET-MAD-S 1.6, 2 runs (102 atoms): 6,760 to 7,100 s each on 4 vCPUs (Intel Xeon).", "r²SCAN response to a field in our DFT code, 4 runs (99 to 102 atoms): 28 to 34 s each on one H100."]}